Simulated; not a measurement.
{"material": "Ir(111) on MoSi₂(101) (molybdenum disilicide structure)", "family": "metal films on ceramics with which they would react", "design": {"metal": "Ir(111)", "substrate": "MoSi2(101)"}, "interface": "Ir(111) on MoSi₂(101) (molybdenum disilicide structure)", "metal_structure": "fcc", "model": "A clean film on a clean face, at 0 K. It is strained to a common cell with at least six of its atoms to a layer, and never to a smaller one or a multiple of that, even where the two lattices match, so it usually meets the face at many different sites. The work of adhesion is the work to part them, or twice the metal's surface energy if that is less. The contact angle follows from it by the Young–Dupré equation.", "method": "r²SCAN+rVV10 with PAW at 450 eV, in the DFT code. The learned potential PET-MAD searched for the face's reconstruction and the film's placing, and DFT relaxed the lowest that it found, with the ceramic's lower half held and the film's outer layers rigid. There is no dipole correction. Each material's crystal and surface energy, and an insulator's band edges, were calculated once beforehand, and aren't among this design's timed runs.", "check_against_measurements": {"summary": "This method failed its check. On 45 pairs that would react, changes in the work of adhesion were 1.3 J/m² from those of liquid drops, mostly read at second hand, where 0.45 was allowed and predicting none gives 0.94. Under half of the large changes had the right sign. The drops' works were divided by 0.78, for temperature. A real drop lies on the products of its reaction, while this film lies on the unreacted crystal. The angle was not scored, and the height and any barrier are unchecked.", "properties": {}}, "work_of_adhesion_J_per_m2": 4.43, "work_to_part_J_per_m2": 4.43, "work_to_part_before_sides_relax_J_per_m2": 4.94, "work_to_part_by_PET_MAD_J_per_m2": 3.85, "given_back_as_sides_relax_J_per_m2": {"film": 0.3, "ceramic": 0.21}, "contact_angle_degrees": 58, "metal_surface_energy_J_per_m2": 2.91, "ceramic_surface_energy_mean_of_both_faces_J_per_m2": 2.61, "first_layer_above_highest_ceramic_atom_angstrom": 1.81, "first_layer_to_nearest_ceramic_atom": {"Ir–Si": {"least_angstrom": 2.25, "mean_angstrom": 2.4, "film_atoms": 13, "film_atoms_near_the_least": 13, "near_means_within_angstrom": 0.35}, "Ir–Mo": {"least_angstrom": 2.8, "mean_angstrom": 3.07, "film_atoms": 13, "film_atoms_near_the_least": 9, "near_means_within_angstrom": 0.35}}, "in_the_top_angstrom_of_a_cell_of_the_bare_face": "1 Si and 1 Mo", "area_angstrom2": 80.9, "film_principal_strains": [0.0178, -0.0391], "angle_as_laid_between_film_shortest_in_plane_bond_and_face_shortest_repeat_degrees": 20.7, "k_mesh": [6, 2, 1], "crystals": ["MoSi₂ is indexed in I4/mmm, with a = 3.197 Å, c = 7.811 Å, as DFT relaxed it. It started from the Crystallography Open Database's entry 1010282, which PET-MAD relaxed first."], "structure_relaxed_by_PET_MAD": {"cell_angstrom": [[-3.38, 2.989, 0.0], [-13.554, -11.958, 0.0], [0.0, 0.0, 27.195]], "elements": ["Si", "Si", "Si", "Si", "Si", "Si", "Mo", "Mo", "Mo", "Mo", "Mo", "Mo", "Si", "Si", "Si", "Si", "Si", "Si", "Si", "Si", "Si", "Si", "Si", "Si", "Mo", "Mo", "Mo", "Mo", "Mo", "Mo", "Si", "Si", "Si", "Si", "Si", "Si", "Si", "Si", "Si", "Si", "Si", "Si", "Mo", "Mo", "Mo", "Mo", "Mo", "Mo", "Si", "Si", "Si", "Si", "Si", "Si", "Ir", "Ir", "Ir", "Ir", "Ir", "Ir", "Ir", "Ir", "Ir", "Ir", "Ir", "Ir", "Ir", "Ir", "Ir", "Ir", "Ir", "Ir", "Ir", "Ir", "Ir", "Ir", "Ir", "Ir", "Ir", "Ir", "Ir", "Ir", "Ir", "Ir", "Ir", "Ir", "Ir", "Ir", "Ir", "Ir", "Ir", "Ir", "Ir", "Ir", "Ir", "Ir", "Ir", "Ir", "Ir", "Ir", "Ir", "Ir", "Ir", "Ir", "Ir", "Ir"], "positions_angstrom": [[-12.334, -10.71, 5.5], [-10.069, -4.731, 5.5], [-11.201, -7.721, 5.5], [-5.556, -4.731, 5.5], [-3.292, 1.248, 5.5], [-4.424, -1.742, 5.5], [-13.496, -6.853, 6.389], [-7.851, -3.863, 6.389], [-8.983, -6.853, 6.389], [-6.719, -0.874, 6.389], [-14.628, -9.842, 6.389], [-2.206, -0.874, 6.389], [-12.416, -8.97, 7.295], [-10.152, -2.992, 7.295], [-11.284, -5.981, 7.295], [-5.639, -2.992, 7.295], [-16.929, -8.97, 7.295], [-4.507, -0.002, 7.295], [-14.665, -8.119, 8.276], [-9.02, -5.129, 8.276], [-10.152, -8.119, 8.276], [-7.888, -2.14, 8.276], [-2.243, 0.85, 8.276], [-3.375, -2.14, 8.276], [-12.406, -7.266, 9.281], [-6.761, -4.276, 9.281], [-11.273, -4.276, 9.281], [-5.628, -1.287, 9.281], [-13.538, -10.255, 9.281], [-4.496, 1.703, 9.281], [-11.276, -9.379, 10.328], [-9.04, -3.423, 10.249], [-10.156, -6.415, 10.296], [-4.515, -3.416, 10.243], [-15.809, -9.398, 10.313], [-3.4, -0.417, 10.3], [-13.495, -8.584, 11.278], [-7.87, -5.543, 11.191], [-12.353, -5.519, 11.297], [-6.785, -2.58, 11.123], [-1.108, 0.422, 11.223], [-5.641, 0.391, 11.264], [-12.408, -10.72, 12.306], [-10.096, -4.689, 12.158], [-11.252, -7.648, 12.318], [-5.664, -4.646, 12.15], [-3.436, 1.295, 12.229], [-4.571, -1.777, 12.211], [-13.566, -6.864, 13.077], [-7.867, -3.694, 13.085], [-8.768, -6.642, 13.169], [-6.819, -1.05, 13.029], [-14.708, -9.979, 13.18], [-2.439, -0.788, 13.058], [-8.769, -2.401, 15.005], [-9.486, 0.108, 14.618], [-6.918, -0.342, 15.177], [-10.66, -4.504, 14.971], [-11.419, -1.979, 15.048], [-12.436, -6.575, 15.088], [-13.32, -4.083, 15.086], [-14.28, -8.559, 15.003], [-15.094, -6.083, 14.791], [-19.478, -7.755, 14.998], [-16.867, -8.177, 14.979], [-21.258, -9.801, 14.897], [-18.624, -10.29, 15.132], [-9.94, -1.414, 17.262], [-7.331, -1.884, 17.27], [-8.121, 0.662, 17.291], [-11.761, -3.504, 17.308], [-9.153, -3.942, 17.258], [-13.585, -5.575, 17.294], [-14.345, -3.011, 17.316], [-15.409, -7.62, 17.279], [-16.187, -5.112, 17.273], [-17.201, -9.689, 17.305], [-17.994, -7.168, 17.266], [-19.046, -11.779, 17.328], [-19.818, -9.241, 17.282], [-11.073, -0.404, 19.481], [-8.471, -0.864, 19.481], [-5.868, -1.324, 19.481], [-12.899, -2.474, 19.481], [-10.296, -2.934, 19.481], [-14.724, -4.544, 19.481], [-12.121, -5.004, 19.481], [-16.549, -6.613, 19.481], [-13.946, -7.073, 19.481], [-18.374, -8.683, 19.481], [-15.772, -9.143, 19.481], [-20.2, -10.753, 19.481], [-17.597, -11.212, 19.481], [-8.82, -2.397, 21.695], [-9.597, 0.132, 21.695], [-6.995, -0.328, 21.695], [-10.645, -4.467, 21.695], [-11.423, -1.937, 21.695], [-12.47, -6.537, 21.695], [-13.248, -4.007, 21.695], [-14.296, -8.606, 21.695], [-15.073, -6.077, 21.695], [-19.501, -7.686, 21.695], [-16.898, -8.146, 21.695], [-21.326, -9.756, 21.695], [-18.724, -10.216, 21.695]]}, "structure_relaxed_by_DFT": {"cell_angstrom": [[-3.38, 2.989, 0.0], [-13.554, -11.958, 0.0], [0.0, 0.0, 27.195]], "elements": ["Si", "Si", "Si", "Si", "Si", "Si", "Mo", "Mo", "Mo", "Mo", "Mo", "Mo", "Si", "Si", "Si", "Si", "Si", "Si", "Si", "Si", "Si", "Si", "Si", "Si", "Mo", "Mo", "Mo", "Mo", "Mo", "Mo", "Si", "Si", "Si", "Si", "Si", "Si", "Si", "Si", "Si", "Si", "Si", "Si", "Mo", "Mo", "Mo", "Mo", "Mo", "Mo", "Si", "Si", "Si", "Si", "Si", "Si", "Ir", "Ir", "Ir", "Ir", "Ir", "Ir", "Ir", "Ir", "Ir", "Ir", "Ir", "Ir", "Ir", "Ir", "Ir", "Ir", "Ir", "Ir", "Ir", "Ir", "Ir", "Ir", "Ir", "Ir", "Ir", "Ir", "Ir", "Ir", "Ir", "Ir", "Ir", "Ir", "Ir", "Ir", "Ir", "Ir", "Ir", "Ir", "Ir", "Ir", "Ir", "Ir", "Ir", "Ir", "Ir", "Ir", "Ir", "Ir", "Ir", "Ir", "Ir", "Ir"], "positions_angstrom": [[-12.334, -10.71, 5.5], [-10.069, -4.731, 5.5], [-11.201, -7.721, 5.5], [-5.556, -4.731, 5.5], [-3.292, 1.248, 5.5], [-4.424, -1.742, 5.5], [-13.496, -6.853, 6.389], [-7.851, -3.863, 6.389], [-8.983, -6.853, 6.389], [-6.719, -0.874, 6.389], [-14.628, -9.842, 6.389], [-2.206, -0.874, 6.389], [-12.416, -8.97, 7.295], [-10.152, -2.992, 7.295], [-11.284, -5.981, 7.295], [-5.639, -2.992, 7.295], [-16.929, -8.97, 7.295], [-4.507, -0.002, 7.295], [-14.665, -8.119, 8.276], [-9.02, -5.129, 8.276], [-10.152, -8.119, 8.276], [-7.888, -2.14, 8.276], [-2.243, 0.85, 8.276], [-3.375, -2.14, 8.276], [-12.406, -7.266, 9.281], [-6.761, -4.276, 9.281], [-11.273, -4.276, 9.281], [-5.628, -1.287, 9.281], [-13.538, -10.255, 9.281], [-4.496, 1.703, 9.281], [-11.284, -9.377, 10.316], [-9.035, -3.434, 10.236], [-10.144, -6.412, 10.288], [-4.513, -3.42, 10.221], [-15.808, -9.401, 10.29], [-3.4, -0.422, 10.281], [-13.509, -8.577, 11.267], [-7.859, -5.536, 11.194], [-12.362, -5.512, 11.281], [-6.801, -2.576, 11.112], [-1.138, 0.422, 11.204], [-5.656, 0.382, 11.249], [-12.431, -10.719, 12.302], [-10.099, -4.694, 12.147], [-11.273, -7.629, 12.341], [-5.678, -4.628, 12.124], [-3.462, 1.306, 12.192], [-4.578, -1.806, 12.218], [-13.601, -6.848, 13.048], [-7.871, -3.682, 13.041], [-8.747, -6.643, 13.138], [-6.811, -1.061, 12.992], [-14.729, -9.972, 13.13], [-2.473, -0.778, 13.035], [-8.792, -2.415, 14.962], [-9.478, 0.103, 14.61], [-6.918, -0.341, 15.124], [-10.678, -4.492, 14.948], [-11.449, -1.982, 14.987], [-12.44, -6.585, 15.026], [-13.335, -4.081, 15.024], [-14.295, -8.571, 14.957], [-15.101, -6.102, 14.803], [-19.476, -7.753, 14.946], [-16.871, -8.176, 14.964], [-21.267, -9.799, 14.835], [-18.622, -10.298, 15.082], [-9.955, -1.4, 17.173], [-7.345, -1.876, 17.223], [-8.135, 0.672, 17.195], [-11.776, -3.486, 17.238], [-9.164, -3.92, 17.194], [-13.596, -5.561, 17.21], [-14.358, -2.989, 17.234], [-15.421, -7.611, 17.194], [-16.199, -5.1, 17.214], [-17.215, -9.67, 17.223], [-18.006, -7.152, 17.214], [-19.064, -11.774, 17.266], [-19.834, -9.236, 17.214], [-11.087, -0.395, 19.412], [-8.484, -0.855, 19.412], [-5.881, -1.315, 19.412], [-12.912, -2.465, 19.412], [-10.309, -2.925, 19.412], [-14.737, -4.534, 19.412], [-12.134, -4.994, 19.412], [-16.562, -6.604, 19.412], [-13.96, -7.064, 19.412], [-18.388, -8.674, 19.412], [-15.785, -9.134, 19.412], [-20.213, -10.743, 19.412], [-17.61, -11.203, 19.412], [-8.833, -2.388, 21.626], [-9.611, 0.142, 21.626], [-7.008, -0.318, 21.626], [-10.658, -4.458, 21.626], [-11.436, -1.928, 21.626], [-12.484, -6.527, 21.626], [-13.261, -3.998, 21.626], [-14.309, -8.597, 21.626], [-15.086, -6.067, 21.626], [-19.514, -7.677, 21.626], [-16.912, -8.137, 21.626], [-21.34, -9.747, 21.626], [-18.737, -10.207, 21.626]]}, "notes_on_the_results": {"warnings": ["By PET-MAD's energies of known phases, these two would react, by 0.37 eV an atom. This is their contact before any new phase has grown."]}, "run_times": ["search of a film's placings with PET-MAD (106 atoms): 80 s on 16 vCPUs (AMD EPYC).", "r²SCAN+rVV10 relaxation of a slab, 5 runs (52 to 106 atoms): 73 to 365 s each on 16 vCPUs (AMD EPYC, Intel Xeon)."]}